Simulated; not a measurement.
{"material": "amorphous Al₆₇Si₃₃ oxide", "nominal_atomic_percent": {"Al": 25.14, "O": 62.48, "Si": 12.38}, "how_its_cells_were_made": "The learned potential PET-MAD-S 1.6 cooled 6 melts of about 100 atoms (starting temperature 3600 to 4100 K) at 80 to 91 K/ps, with its pressure corrected to DFT's, to 45% of their starting temperature, and then to 300 K in a few ps. VASP, in r²SCAN+rVV10 without spin, then relaxed each glass's atoms and volume at 0 K. Springs kept the hot anions from pairing. So fast a quench leaves more disorder than a real glass has, and the composition may really crystallise or unmix.", "cells": 6, "density": {"method": "The volume that VASP's r²SCAN+rVV10 gave after the learned potential's quench.", "known_error": "It was 4% from the measured density (root mean square) in 45 oxide glasses and dense films.", "g_per_cm3": 2.84}, "thermal_conductivity": {"method": "Calculated by the harmonic theory of Allen and Feldman, in r²SCAN+rVV10 without spin, by our plane-wave PAW DFT code. That relaxed each cell's atoms again at its volume, to 0.003 eV/Å, and found its force constants by perturbation theory, at 500 eV and Γ. They were interpolated to 4×4×4 wavevectors, with the long-ranged forces of the Born charges. A mode's diffusivity sums its couplings to the others by the heat flux, and we gave that sum's delta function a Gaussian's standard deviation of 1.5 to 1.6 meV, which is four spacings of the lower half of the modes. The modes have Bose–Einstein statistics, and the structure is frozen at every temperature. Anharmonicity, the long free paths of sound waves, any electrons' heat and a film's interfaces are left out.", "known_error": "It usually reads low, and it failed its check on films. For about 55 bulk oxide glasses at room temperature, it gave a median 0.8 of the measured value, and 0.65 to 1.1 for eight in ten. About a quarter of those were measured as diffusivities, which we multiplied by our own heat capacities. For 19 oxide and nitride films the median was 0.8 too, but that range was 0.5 to 1.6, and it predicted the changes between one laboratory's films no better than assuming none. In–Zn and In–Ga–Zn oxides read 0.45 to 0.75, and no oxide of Hf or Zr could be checked. Other temperatures are nearly unchecked, and the cold values can be much lower still, as Si₃N₄'s was at 100 K.", "numerical_tests": "In tests on three to fourteen oxide cells each, other k-points, a higher cutoff or HSE06 moved the value at 300 K by under 2%. Twice the atoms moved Al₂O₃'s by 2%, and SiO₂'s by −1 ± 8%. VASP's force constants, with our own sum, agreed within 3% in two cells.", "cautions": ["Some of these results are doubtful; see the notes after them."], "at_300_k_w_per_m_k": 1.16, "its_standard_error_over_the_cells": 0.02, "by_cell_at_300_k_w_per_m_k": {"1": 1.22, "2": 1.16, "3": 1.17, "4": 1.08, "5": 1.2, "6": 1.13}, "thermal_diffusivity_at_300_k_mm2_per_s": 0.531, "by_temperature_w_per_m_k": {"100 K": 0.486, "150 K": 0.734, "200 K": 0.92, "250 K": 1.06, "300 K": 1.16, "400 K": 1.29, "500 K": 1.37, "600 K": 1.42}, "notes_on_the_results": {"cautions": ["In cell 2, some interpolated modes away from Γ are imaginary, and are left out."]}}, "minimum_thermal_conductivity": {"method": "Cahill and Pohl's formula, for comparison, with the speeds of sound from Voigt's averages of VASP's r²SCAN+rVV10 elastic constants. For those a learned potential proposed how the ions follow a strain.", "known_error": "For about 75 oxides and nitrides, the value at 300 K was a median 1.0 times the measured one, and 0.7 to 1.6 for eight in ten. Such cells' Young's moduli average about a fifth under the measured ones, so the speeds are probably a tenth low.", "longitudinal_and_transverse_speeds_km_per_s": [7.08, 3.99], "at_300_k_w_per_m_k": 1.3, "at_high_temperature_w_per_m_k": 1.6}, "thermodynamics": {"method": "Our harmonic sums over the same r²SCAN+rVV10 modes of our DFT code, at constant volume.", "known_error": "They weren't checked against measurements. They leave out anharmonicity, expansion, the glass transition and the configurational entropy.", "heat_capacity_j_per_g_k": {"100 K": 0.24, "150 K": 0.406, "200 K": 0.55, "250 K": 0.67, "300 K": 0.767, "400 K": 0.908, "500 K": 0.998, "600 K": 1.06}, "vibrational_entropy_at_300_k_j_per_k_and_mole_of_atoms": 13.5, "zero_point_energy_mev_per_atom": 96.1}, "vibrations": {"method": "Our sums over the same harmonic r²SCAN+rVV10 modes and Allen–Feldman diffusivities of our DFT code, with the cells pooled. A participation ratio is 1 where all atoms share a mode's energy equally.", "known_error": "They weren't checked against measurements. In four cells of various glasses, VASP's wavenumbers agreed within about 5 cm⁻¹ (root mean square). So small a cell describes the lowest band poorly, and overstates a localised mode's participation ratio.", "columns": ["per cent of the modes", "their mean diffusivity in mm²/s", "per cent of the conductivity at 300 K", "their mean participation ratio at Γ", "per cent of the infrared intensity at Γ, by the Born charges of every cell"], "by_wavenumber_per_cm": {"0 to 100": [3.3, 1.115, 10.9, 0.4, 0.3], "100 to 200": [11.6, 0.708, 23.8, 0.49, 1.5], "200 to 300": [13.9, 0.614, 22.9, 0.49, 3.5], "300 to 400": [13.7, 0.514, 16.9, 0.48, 7.3], "400 to 500": [11.4, 0.432, 10.2, 0.47, 9.5], "500 to 600": [9.7, 0.373, 6.4, 0.4, 9.3], "600 to 700": [8.9, 0.329, 4.2, 0.35, 13.8], "700 to 800": [8.4, 0.266, 2.6, 0.3, 13.9], "800 to 900": [5.9, 0.222, 1.2, 0.18, 12.2], "900 to 1000": [4.3, 0.138, 0.4, 0.11, 7.3], "1000 to 1100": [5.3, 0.138, 0.4, 0.1, 11.2], "1100 to 1200": [3.3, 0.235, 0.3, 0.09, 9.4], "1200 to 1300": [0.5, 0.096, 0.0, 0.04, 0.9]}}, "dielectric_response": {"method": "Perturbation theory in r²SCAN+rVV10 by our DFT code, on a shifted 2×2×2 mesh, with the ions' part from the harmonic modes at Γ. One soft mode can dominate that part in a cell, so these are medians over every cell.", "known_error": "These weren't themselves checked against measurements. In 356 oxide cells both constants were a median 2% above those of a method in VASP, whose static constant erred by about 25% against measured oxides. That one was 1.6 to 1.8 times too high for five of nine films with much La or Zr, and only 0.4 to 0.6 of the four highest measured constants, those of Nb₂O₅, SrTa₂O₆, LaLuO₃ and a bismuth borate.", "electronic_dielectric_constant": 2.59, "static_dielectric_constant": 6.65, "mean_born_charges_e": {"Al": 2.76, "O": -1.73, "Si": 3.13}}, "run_times": ["r²SCAN+rVV10 relaxation, perturbation theory with a field and Allen–Feldman sums in our DFT code, 6 runs (96 to 104 atoms): 293 to 489 s each on 16 vCPUs (AMD EPYC)."]}